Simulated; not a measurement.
{"formula": "Ba2LaS3", "space_group": "C2/m", "property": "relaxed structure and formation energy", "method": {"name": "r²SCAN+rVV10", "program": "dft"}, "notes": ["A learned potential took the relaxation's first steps, and DFT finished it. No distortion of lower symmetry was looked for, except any that an order of spins or orbitals brings, so the crystal may be unstable against one.", "The hull is built from a list of measured and predicted phases of these elements, in the same method. Most of those were relaxed by a learned potential and then loosely by DFT, which in a few left the potential's cell as it was.", "The states at the Fermi level are averaged over about 0.1 eV.", "A label such as Ba1 counts that element's sites, in the structure's order.", "The formation energy is relative to bcc Ba, double hcp La and orthorhombic S₈.", "Our list of phases has no other structure of this formula, so none was compared."], "values": {"formation_energy_eV_per_atom": -2.423, "energy_above_hull_meV_per_atom": 31, "cohesive_energy_eV_per_atom": 5.41, "band_gap_eV": 0.0, "states_at_fermi_level_per_eV_per_atom": 0.32, "unenhanced_sommerfeld_coefficient_mJ_per_K2_per_mol_of_atoms": 0.76, "density_g_per_cm3": 4.77, "volume_Å3_per_atom": 29.56, "magnetic_order": "none", "dimensions_of_bonding": 3, "is_polar": false, "nearest_neighbours_Å": {"La–S": 2.96, "Ba–S": 3.09}, "neighbours": {"Ba1": "6 S (2 at 3.09 and 4 at 3.22 Å) [BaS₆ octahedron, angles 85 to 95°]", "Ba2": "6 S (2 at 3.11 and 4 at 3.12 Å) [BaS₆ octahedron, angles 86 to 94°]", "Ba3": "6 S (2 at 3.10, 2 at 3.20 and 2 at 3.22 Å) [BaS₆ octahedron, angles 85 to 97°]", "La": "6 S (2 at 2.96 and 4 at 2.97 Å) [LaS₆ octahedron, angles 85 to 92°]", "S1": "2 La at 2.96 Å and 4 Ba (1 at 3.09, 1 at 3.11 and 2 at 3.20 Å)", "S2": "2 La at 2.97 Å and 4 Ba (1 at 3.10, 1 at 3.12 and 2 at 3.22 Å)"}, "lowest_mixture_of_other_formulas": [{"formula": "BaS", "space_group": "Fm-3m", "share_of_atoms": 0.667, "formation_energy_eV_per_atom": -2.448, "structure_is_from": "the Materials Project"}, {"formula": "LaS", "space_group": "Fm-3m", "share_of_atoms": 0.333, "formation_energy_eV_per_atom": -2.466, "structure_is_from": "the Materials Project"}], "energy_above_that_mixture_meV_per_atom": 31}, "structure": {"cell": {"a": 7.55, "b": 13.066, "c": 7.619, "beta": 109.29}, "sites": [["Ba", "2a", 0, 0, 0], ["Ba", "2d", 0, 0.5, 0.5], ["Ba", "4g", 0, 0.337, 0], ["La", "4h", 0, 0.1672, 0.5], ["S", "4i", 0.2274, 0, 0.729], ["S", "8j", 0.2477, 0.1746, 0.2675]], "relaxed_in": "r²SCAN+rVV10", "before_relaxation": {"source": "a calculated one from the Alexandria database", "space_group": "C2/m", "cell": {"a": 7.612, "b": 13.163, "c": 7.673, "beta": 109.32}, "sites": [["Ba", "2a", 0, 0, 0], ["Ba", "2d", 0, 0.5, 0.5], ["Ba", "4g", 0, 0.3371, 0], ["La", "4h", 0, 0.1673, 0.5], ["S", "4i", 0.225, 0, 0.7268], ["S", "8j", 0.2476, 0.1753, 0.2695]]}}, "notes_on_the_results": {"notes": ["Through their 6 S, Ba1 and Ba3 each share edges with 8 Ba and 4 La, and corners with 2 Ba (Ba–S–Ba 173 to 174°) and 4 La. Through its 6 S, Ba2 shares edges with 6 Ba and 6 La, and corners with 6 Ba (Ba–S–Ba 173 to 174°). Through its 6 S, La shares edges with 9 Ba and 3 La, and corners with 6 Ba.", "The relaxed crystal is itself among the listed phases, one from Alexandria.", "No lower state came from starting with parallel or opposed spins."], "on_the_method": {"known_error": "On compounds with a large volume per atom in our tests, it missed measured formation enthalpies by 0.06 eV per atom and volumes by 1.7% on average. Its competing phases and elements may have used any of our builds. Put on one zero, their energies agreed within 0.13 meV per atom in nine of ten, but about one magnetic run in fifty ended in another state."}}, "run_times": {"relaxation_and_ground_state": ["The learned potential PET-MAD, first guess at the structure, which DFT may not use (12 atoms): 9 s on 4 vCPUs (AMD EPYC).", "r²SCAN+rVV10 single point (12 atoms, 3×3×3 k-mesh, spin-polarised): 14 s on 4 vCPUs (AMD EPYC).", "r²SCAN+rVV10 single point, 11 runs: from 6 s (12 atoms, 96 k-points, light settings) to 18 s (24 atoms, 48 k-points, spin-polarised, light settings) on 16 vCPUs (AMD EPYC), summing to 2.0 min.", "r²SCAN+rVV10 relaxation (12 atoms, 96 k-points, 4 steps): 10 s on 16 vCPUs (AMD EPYC).", "r²SCAN+rVV10 single point with band energies (12 atoms, 135 k-points, bands at 189 k-points): 14 s on 16 vCPUs (AMD EPYC).", "Together these used 40 vCPU-minutes."]}}